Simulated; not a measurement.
{"formula": "Ca2AlSbO6", "space_group": "P2_1/c", "property": "lattice thermal conductivity", "of": {"temperature_K": 300}, "method": {"name": "the phonons' Boltzmann equation with three-phonon, four-phonon and isotope scattering, and wave-like tunnelling between branches, on forces from r²SCAN", "program": "The DFT code, phono3py 4.13 and FourPhonon 1.3, with our own scripts for the force constants", "known_error": "In our test of r²SCAN near 300 K on 44 crystals that are bonded in three dimensions, it lay typically 13% above single crystals' measured values and 50% above polycrystals', and one in ten was off by a factor of 2."}, "notes": ["The crystal is taken as perfectly ordered, and any mixing of its elements on one kind of site, as in a solid solution, would usually lower the conductivity, and greatly if their masses differ widely.", "The conductivity is a mean over directions, for the perfect lattice as it is at 0 K, whether or not that survives to this temperature.", "The force constants were fitted to the forces in 70 randomly displaced supercells, with Born charges found by perturbation theory with r²SCAN.", "The strongest bonds set the cubic forces' share, which says little of a loosely held atom.", "The carriers' medians are weighted by the heat that each mode carries, and that of the free path needn't be the product of the other two. These medians follow whichever modes still carry the heat, so more scattering can raise them.", "Branches are counted from the lowest at each wavevector.", "The phonons' mesh has 315 wavevectors, and a listed mode's share of the heat is that of all its equivalent wavevectors together. The modes nearest Γ also stand for the longer waves that the mesh misses, so their shares, and those of the lowest frequencies, depend on the mesh.", "Tunnelling between branches is in the conductivity, and is left out of the shares of the heat and of the medians.", "An element's sites are numbered in the order in which the structure lists them.", "Wavevectors q are in the reciprocal axes of the conventional cell.", "The values leave out spin–orbit coupling.", "The remaining notes are on the crystal's structure and ground state.", "The gap in r²SCAN is typically 20 to 30% too narrow, by our tests."], "values": {"conductivity_W_per_m_K": 7.9, "conductivity_by_axis_W_per_m_K": {"a": 7.8, "b": 7.5, "c": 8.0}, "principal_conductivities_W_per_m_K": [7.5, 7.6, 8.7], "isotopically_pure_conductivity_W_per_m_K": 8.0, "conductivity_in_100_nm_grains_W_per_m_K": 5.3, "conductivity_by_axis_within_one_100_nm_grain_W_per_m_K": {"a": 5.2, "b": 5.1, "c": 5.4}, "frequency_below_which_heat_is_carried_in_100_nm_grains_cm-1": {"50%": 104, "90%": 365}, "percent_of_heat_by_the_lowest_three_branches_in_100_nm_grains": 63, "lattice_thermal_diffusivity_mm2_per_s": 2.8, "isochoric_heat_capacity_MJ_per_m3_K": 2.83, "heat_carriers": {"median_free_path_nm": 47, "median_speed_km_per_s": 4.2, "median_lifetime_ps": 9.6, "percent_of_heat_capacity_that_carries_half_the_heat": 0.57}, "frequency_below_which_heat_is_carried_cm-1": {"50%": 89, "90%": 265}, "percent_of_heat_by_frequency_cm-1": {"0 to 50": 14, "50 to 100": 46, "100 to 150": 19, "150 to 200": 5, "200 to 250": 5, "250 to 300": 2, "300 to 350": 2, "350 to 400": 1, "400 to 450": 1, "over 450": 5}, "percent_of_heat_by_branch": {"1": 20, "2": 27, "3": 28, "4": 2, "5": 3, "6": 1, "7 to 60": 19}, "modes_that_carry_the_most_heat": [{"branch": 3, "at": "q = (1/9, 0, 0)", "equivalent_wavevectors": 2, "frequency_cm-1": 69, "speed_km_per_s": 7.9, "lifetime_ps": 24, "percent_of_heat": 4.1}, {"branch": 3, "at": "q = (1/9, 0, −1/5)", "equivalent_wavevectors": 2, "frequency_cm-1": 65, "speed_km_per_s": 7.9, "lifetime_ps": 21, "percent_of_heat": 3.5}, {"branch": 3, "at": "q = (0, 1/7, 1/5)", "equivalent_wavevectors": 4, "frequency_cm-1": 102, "speed_km_per_s": 7.7, "lifetime_ps": 11, "percent_of_heat": 3.4}, {"branch": 3, "at": "q = (0, 1/7, 0)", "equivalent_wavevectors": 2, "frequency_cm-1": 67, "speed_km_per_s": 7.2, "lifetime_ps": 18, "percent_of_heat": 3.2}, {"branch": 2, "at": "q = (0, 1/7, 0)", "equivalent_wavevectors": 2, "frequency_cm-1": 46, "speed_km_per_s": 5.1, "lifetime_ps": 30, "percent_of_heat": 2.6}, {"branch": 3, "at": "q = (1/9, 1/7, 0)", "equivalent_wavevectors": 4, "frequency_cm-1": 97, "speed_km_per_s": 7.4, "lifetime_ps": 9.6, "percent_of_heat": 2.6}, {"branch": 3, "at": "q = (1/9, 1/7, −1/5)", "equivalent_wavevectors": 4, "frequency_cm-1": 91, "speed_km_per_s": 7.2, "lifetime_ps": 9.6, "percent_of_heat": 2.6}, {"branch": 3, "at": "q = (0, 0, 1/5)", "equivalent_wavevectors": 2, "frequency_cm-1": 68, "speed_km_per_s": 7.6, "lifetime_ps": 14, "percent_of_heat": 2.4}], "heat_capacity_weighted_anharmonic_linewidth_percent_of_frequency": 1.6, "cubic_forces_at_classical_thermal_displacements_percent_of_harmonic": 13, "four_phonon_percent_of_heat_carrying_phonons_scattering": 7, "tunnelling_percent_of_conductivity": 7}, "structure": {"cell": {"a": 5.354, "b": 5.417, "c": 9.285, "beta": 125.07}, "sites": [["Ca", "4e", 0.2407, 0.0394, 0.7493], ["Al", "2a", 0, 0, 0], ["Sb", "2d", 0.5, 0, 0.5], ["O", "4e", 0.1662, 0.2148, 0.4601], ["O", "4e", 0.2464, 0.7075, 0.4603], ["O", "4e", 0.322, 0.0185, 0.2457]], "relaxed_in": "r²SCAN", "starting_structure": "a calculated one from the Alexandria database"}, "ground_state": {"method": "r²SCAN", "program": "dft", "energy_above_hull_meV_per_atom": 0, "magnetic_order": "none"}, "notes_on_the_results": {"notes": ["The direction of the lowest principal value lies along b.", "The conductivity would be 7% higher without four-phonon scattering, and unchanged in the relaxation-time approximation.", "Our own correction for the longest sound waves, which phono3py's mesh samples poorly, gives 17% of the conductivity.", "The grains' walls are taken to scatter every phonon. The conductivity in grains includes 0.57 W/(m K) of tunnelling, which was calculated again with the walls' scattering added to the modes' widths. The values by axis within one grain include tunnelling.", "Tunnelling isn't calculated again for the mean values without four-phonon scattering and with one isotope of each element, but is held at 0.57 W/(m K).", "By the fitted force constants, the lowest optical mode at Γ is 132 cm⁻¹, with 46% of its kinetic energy on Sb, 31% on Ca and 22% on O (13% on O1); and the lowest mode of the waves that double the cell, at q = (0, 0, 1/2), is 96 cm⁻¹, moving the atoms mostly along a, with 42% of its kinetic energy on Sb, 27% on O (11% on O1 and 10% on O2) and 25% on Ca. A mode can be low because its atoms are heavy, so these shares needn't show which atom is held most loosely.", "A separate calculation of its harmonic spectrum, by frozen waves, found no imaginary mode at its own wavevectors."]}, "run_times": {"this_property": ["Drawing of randomly displaced supercells: 3 s on 4 vCPUs (AMD EPYC).", "r²SCAN single point, 70 runs: from 7 s (60 atoms, 2×2×2 k-mesh) to 19 s (100 atoms, 2×2×2 k-mesh) on 16 vCPUs (AMD EPYC), summing to 14 min.", "r²SCAN single point, 4 runs (60 atoms, 6 k-points): 19 to 21 s each on 4 vCPUs (AMD EPYC), summing to 80 s.", "r²SCAN DFPT permittivity and Born charges with their ground state (20 atoms, 36 k-points, further k-points of its own for the field's response): 18 s on 16 vCPUs (AMD EPYC).", "phono3py and FourPhonon, phonon Boltzmann transport with three-phonon scattering and randomly sampled four-phonon processes, after a fit of force constants to given forces (20 atoms, 315 three-phonon q-points): 6.1 min on 16 vCPUs (AMD EPYC).", "Together these used 5.4 vCPU-hours."]}}